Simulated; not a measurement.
{"formula": "Sr2Au2BiSb", "space_group": "P-6m2", "property": "optical response and colour of a metal", "method": {"name": "r²SCAN+rVV10", "program": "dft", "known_error": "In our tests on 21 metals, its reflectance near 633 nm missed the measured one by 4 percentage points in the median, but by 19 to 28 in copper, TiN and AuAl₂, and in an earlier test by 38 in VN."}, "notes": ["The spectrum is that of independent particles, without local fields or spin–orbit coupling. The free electrons' damping isn't calculated, but taken as 0.1 eV. The transitions between bands are smeared by 0.1 eV, and their lifetimes, which would smooth peaks and dips, are left out.", "A reflectance is a flat surface's at normal incidence, and the colour is that of its mirror reflection in daylight. They and ε are means over polarisations. The film is free-standing and has that mean ε, and the sunlight is AM1.5G. The sphere is far smaller than the wavelength, and a value for a range is a mean over photon energy.", "r²SCAN+rVV10 puts the filled d bands of Au too high, so any transitions from them begin too low, in a true metal by some tenths of an eV."], "caution": "Some of these results are doubtful; see the notes after them.", "structure": {"cell": {"a": 4.769, "c": 8.685}, "sites": [["Sr", "2g", 0, 0, 0.2457], ["Au", "1c", "1/3", "2/3", 0], ["Au", "1f", "2/3", "1/3", 0.5], ["Bi", "1d", "1/3", "2/3", 0.5], ["Sb", "1e", "2/3", "1/3", 0]], "relaxed_in": "r²SCAN+rVV10", "starting_structure": "a calculated one from the Open Quantum Materials Database"}, "values": {"unscreened_plasma_energy_of_free_electrons_eV": null, "polarisation_of_plasmon_and_onset": "none, as they are those of the mean ε", "lowest_plasmon_eV": null, "interband_onset_eV": null, "reflectance_percent": {"450 nm": 50, "550 nm": 54, "633 nm": 52, "650 nm": 52}, "permittivity_at_633_nm": {"ε1": 17, "ε2": 24}, "interband_ε2": {"0.5 eV": 6.5, "0.75 eV": 9.7, "1 eV": 10, "1.25 eV": 8.6, "1.5 eV": 7.3, "2 eV": 24, "3 eV": 13, "5 eV": 5.9}, "colour_CIELAB": {"L*": 78, "a*": -1, "b*": 3, "C*": 3}, "sunlight_absorbed_by_an_opaque_piece_percent": 54, "daylight_through_a_10_nm_film_percent": 18, "width_of_hyperbolic_range_eV": 0.0, "absorption_of_a_small_sphere_in_water_um2_per_um3": {"400 to 700 nm": 13, "700 to 1350 nm": 2.3}, "mean_interband_ε2_from_800_to_2500_nm": 8.9}, "ground_state": {"method": "r²SCAN+rVV10", "program": "dft", "energy_above_hull_meV_per_atom": 6, "magnetic_order": "none"}, "notes_on_the_results": {"notes": ["In this method it is a semimetal, whose few free carriers depend on how the Fermi level is smeared. Their plasma energy comes out about 1.4 eV (1.7 across c and 0.5 along c), which is too rough to count as a value, and the plasmon gets none either.", "Up to 8 eV, the mean ε₂ of the transitions between bands has local peaks of 10 at 1.0 eV and 24 at 2.2 eV. It is already over 1 at 0.3 eV, the lowest energy that is looked at, so no onset is given.", "At 633 nm, depending on the polarisation, it reflects 51% across c and 54% along c, a contrast of 3 points.", "The absorption of a small sphere of it in water has no strong, clear peak between 0.5 and 5 eV, but rises to 67 μm² per μm³ by 5 eV. The sphere's plasmon needs ε₁ near −3.5 and a small ε₂.", "From 3.24 eV to 6.92 eV, ε₁ is negative for one polarisation and positive for another, and that is the widest of several such stretches. But to count as hyperbolic it has to be larger in size than ε₂ in both, and no such range is 0.05 eV wide. Within that stretch it comes nearest at 4.60 eV, where ε is −3.3 + 6.9i across c and 3.8 + 4.5i along c.", "The remaining notes are on the crystal's structure and ground state.", "The ground state's bands, in r²SCAN+rVV10, touch or overlap only slightly, and that functional can close a real gap."]}, "run_times": {"this_property": ["r²SCAN+rVV10 single point with independent-particle optics (6 atoms, 256 k-points, 101 bands, k·p interpolation between the k-points): 58 s on 4 vCPUs (AMD EPYC)."]}}